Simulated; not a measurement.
{"formula": "KCeVCl6", "space_group": "P-31c", "property": "magnetic ground state among collinear orders", "method": {"name": "r²SCAN+U+rVV10 (U = 1 eV on V)", "program": "dft", "known_error": "On oxides and halides with a U in our tests, it told rightly whether a magnet has a net moment or is an antiferromagnet in 158 of 184, missed measured ordered moments by 0.3 μB on average, and gave an order to 10 of 11 that really have none."}, "notes": ["The moments are spins alone, and a site's is that within a sphere whose radius is about 0.4 of its atom's shortest bond.", "r²SCAN leaves the 4f electron of trivalent Ce at the Fermi level, which can make an insulator a metal. A partly filled 4f shell has several states in r²SCAN, and a calculation can end in one that is up to 0.1 eV per atom above the lowest.", "Beside the open 4f shell of trivalent Ce, Eu or Yb, the gap in r²SCAN+U+rVV10 usually opens at the 4f levels, and was 4 to 8 times too narrow in our tests on five oxides.", "The moment on Ce is the spin alone, without the orbital moment, which opposes the spin and is usually larger."], "caution": "Some of these results are doubtful; see the notes after them.", "structure": {"cell": {"a": 6.813, "c": 13.153}, "sites": [["K", "2b", 0, 0, 0], ["Ce", "2c", "1/3", "2/3", 0.25], ["V", "2d", "2/3", "1/3", 0.25], ["Cl", "12i", 0.0292, 0.3793, 0.6369]], "relaxed_in": "r²SCAN+U+rVV10 (U = 1 eV on V)", "starting_structure": "a calculated one from the Alexandria database"}, "values": {"magnetic_order": "antiferromagnetic", "net_moment_μB_per_formula_unit": 0.0, "site_moments_μB": {"Ce": [1.01, -1.01], "V": [2.49, -2.49]}}, "ground_state": {"method": "r²SCAN+U+rVV10", "program": "dft", "energy_above_hull_meV_per_atom": 61}, "notes_on_the_results": {"notes": ["By their coarse meshes of k-points, the list's energies can be several meV off.", "V spins are parallel out to 6.81 Å, and opposed in half of the V–V pairs at 7.66 Å and in half at 10.25 Å. Ce spins are parallel out to 6.81 Å, and opposed in half of the Ce–Ce pairs at 7.66 Å and in half at 10.25 Å. The spins form (001) layers 6.6 Å apart, two up and two down.", "This is the lowest state found from 14 collinear starts. The list's distances and energies, per Ce or V atom, are from rougher runs with fewer k-points, on the structure relaxed from parallel spins. With the full k-points, and relaxed only where that promised a gain, this state lies 118 meV per Ce or V atom below parallel spins. Relaxing this order promised next to no gain, so its structure is the one to which the parallel start relaxed. The list leaves out further states, from −112 up."]}}